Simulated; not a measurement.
{"formula": "TbAg2In", "space_group": "Fm-3m", "property": "surface energy and work function", "of": {"face": "(1 0 0)", "termination": "half a plane of Ag, with TbIn at 1.74 Å beneath it as cut"}, "method": {"name": "r²SCAN on a slab", "program": "our DFT code", "known_error": "In our r²SCAN tests, work functions were 0.2 eV too low on average and up to 0.7 (37 faces of 16 crystals), and five elements' mean surface energies within 21% of measurement; compounds' are untested."}, "notes": ["The surface stress is rough: in our test on one face of a metal, it went from 0.8 to 1.9 N/m with the mesh and the thickness.", "The cut leaves half of one plane on each side, and a face that ends in a whole plane can have very different values.", "The cut breaks 16.6 Ag–Ag (3.48 Å), 16.6 Ag–In (3.01 Å), 16.6 Tb–Ag (3.01 Å) and 8.3 Tb–In (3.48 Å) bonds per nm², for the two new faces together.", "The slab is bare and stoichiometric. A learned potential (PET-OMat) chose its cut and starting positions, from which r²SCAN relaxed it. A reconstruction may have been missed, and no other thickness was tried.", "The remaining notes are on the crystal's structure and ground state.", "Tb is calculated as trivalent, with its 4f electrons held in the core, so their moment and levels are left out. Its PAW file is pslibrary's, regenerated with an added f projector that was set by agreement with VASP."], "values": {"surface_energy_J_per_m2": 1.23, "work_function_eV": 3.95, "tensile_surface_stress_averaged_over_directions_N_per_m": 1.0, "outer_atoms_move_out_from_slab_middle_A": {"Ag": -0.22}}, "structure": {"cell": {"a": 6.951}, "sites": [["Tb", "4a", 0, 0, 0], ["Ag", "8c", 0.25, 0.25, 0.25], ["In", "4b", 0.5, 0.5, 0.5]], "relaxed_in": "r²SCAN", "starting_structure": "a measured one from the Crystallography Open Database", "slab": {"atoms": 32, "thickness_A": 13.9, "surface_cell": {"a": 4.91, "b": 9.83, "gamma": 90.0}}}, "ground_state": {"method": "r²SCAN", "program": "our DFT code", "energy_above_hull_meV_per_atom": 0, "magnetic_order_without_4f_moments": "none"}, "notes_on_the_results": {"notes": ["Another cut of this face gives 1.24 J/m², as the mean of its two sides."]}, "run_times": {"this_property": ["The learned potential PET-OMat, first guess at the structure, which DFT may not use (4 atoms): 7 s on 4 vCPUs (AMD EPYC).", "The learned potential PET-OMat, screening and relaxations of candidate slabs, 3 runs (at most 112 atoms): from 30 s (1 face) to 1.9 min (8 faces) on 16 vCPUs (AMD EPYC), summing to 2.9 min.", "Our DFT code, r²SCAN relaxation in a fixed cell, 6 runs (cell with vacuum): from 25 s (16 atoms, 64 k-points, 4 steps) to 2.9 min (32 atoms, 40 k-points, 7 steps) on 16 vCPUs (Intel Xeon), summing to 8.4 min.", "Our DFT code, r²SCAN single point, 7 runs: from 28 s (16 atoms, 121 k-points, cell with vacuum) to 2.1 min (32 atoms, 77 k-points, cell with vacuum) on 16 vCPUs (Intel Xeon), summing to 7.4 min.", "Our DFT code, r²SCAN single point, 4 runs: from 49 s (4 atoms, 2,057 k-points) to 3.0 min (4 atoms, 2,376 k-points) on 4 vCPUs (Intel Xeon), summing to 7.0 min.", "Together these used 5.5 vCPU-hours.", "These runs were for 6 cuts of its faces together."]}}